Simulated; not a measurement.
{"formula": "Sr3La4O9", "space_group": "Cc", "property": "effective masses", "method": {"name": "r²SCAN without spin–orbit coupling or phonons, as the bare bands' conductivity masses, averaged over each edge's carriers at 300 K", "program": "The DFT code and BoltzTraP2 26.3.1", "known_error": "We have no test on bands as narrow as its holes', whose masses depend strongly on the functional, and whose real carriers often hop as small polarons, while in our tests the electrons' masses of 12 semiconductors were 8% off HSE06's."}, "notes": ["A carrier's mass is the harmonic mean over directions.", "The distance to the next band is the least at one k-point, among the states within 0.1 eV of the edge.", "Coordinates of k are in the reciprocal axes of the conventional cell.", "The remaining notes are on the crystal's structure and ground state.", "The gap in r²SCAN is typically 20 to 30% too narrow, by our tests."], "values": {"electron_mass_mₑ": 2.6, "electron_masses_by_direction_mₑ": {"along b": 2.4, "at 5° from [101]": 2.4, "at 4° from [10−1]": 3.3}, "electron_density_of_states_mass_mₑ": 2.5, "effective_density_of_conduction_states_at_300_K_per_cm3": 1e+20, "conduction_bottom_at": "Γ", "distance_to_the_next_conduction_band_eV": 0.01, "hole_mass_mₑ": 3.8, "hole_masses_by_direction_mₑ": {"along b": 1.5, "at 6° from the normal to the ab plane": 12, "at 6° from a": 25}, "hole_density_of_states_mass_mₑ": 5.8, "effective_density_of_valence_states_at_300_K_per_cm3": 3.5e+20, "valence_top_at": "zone-boundary point k = (1, 0, 0)", "distance_to_the_next_valence_band_eV": 0.0}, "structure": {"cell": {"a": 11.781, "b": 7.293, "c": 13.427, "beta": 115.21}, "sites": [["Sr", "4a", 0, 0.0652, 0], ["Sr", "4a", 0.0964, 0.1603, 0.276], ["Sr", "4a", 0.1809, 0.4188, 0.9453], ["La", "4a", 0.0961, 0.3593, 0.6592], ["La", "4a", 0.3056, 0.1249, 0.5674], ["La", "4a", 0.3541, 0.3124, 0.225], ["La", "4a", 0.376, 0.1292, 0.863], ["O", "4a", 0.0643, 0.1377, 0.847], ["O", "4a", 0.0927, 0.2656, 0.4725], ["O", "4a", 0.1281, 0.3467, 0.1071], ["O", "4a", 0.1983, 0.0576, 0.682], ["O", "4a", 0.2924, 0.4299, 0.8196], ["O", "4a", 0.3316, 0.1756, 0.3971], ["O", "4a", 0.3696, 0.1863, 0.0443], ["O", "4a", 0.3823, 0.4195, 0.622], ["O", "4a", 0.481, 0.0244, 0.7516]], "relaxed_in": "r²SCAN", "starting_structure": "a calculated one from the Materials Project"}, "ground_state": {"method": "r²SCAN", "program": "dft", "energy_above_hull_meV_per_atom": 38, "magnetic_order": "none"}, "run_times": {"this_property": ["r²SCAN single point with band energies, 6 runs (32 atoms, 24 k-points): from 21 s (bands at 12 k-points) to 3.6 min (bands at 245 k-points) on 16 vCPUs (AMD EPYC), summing to 13 min.", "BoltzTraP2, band interpolation and Boltzmann transport (32 atoms, 15 bands, 437 irreducible k-points): 26 s on 4 vCPUs (AMD EPYC).", "Together these used 3.4 vCPU-hours."]}}